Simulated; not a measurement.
{"material": "amorphous Ta₄₈W₂₆Ge₁₇Ti₉ oxide", "nominal_atomic_percent": {"Ge": 4.86, "O": 71.43, "Ta": 13.71, "Ti": 2.57, "W": 7.43}, "how_its_cells_were_made": "The learned potential PET-MAD-S 1.6 cooled 6 melts of about 102 atoms (starting temperature 3900 to 4400 K) at 86 to 96 K/ps, with its pressure corrected to DFT's, to 45% of their starting temperature, and then to 300 K in a few ps. VASP, in r²SCAN+rVV10 without spin, then relaxed each glass's atoms and volume at 0 K. Springs kept the hot anions from pairing. So fast a quench leaves more disorder than a real glass has, and the composition may really crystallise or unmix.", "cell": "Number 5 of 6. One cell's values scatter about the glass's.", "atoms_in_the_cell": {"Ge": 5, "O": 72, "Ta": 14, "Ti": 3, "W": 7}, "structure": {"method": "A learned potential's quench, last relaxed in r²SCAN+rVV10 by our DFT code.", "cubic_cell_side_angstrom": 11.414, "positions_angstrom": {"Ge": [[4.79, 8.96, 6.38], [9.08, 1.16, 10.66], [0.54, 2.34, 3.99], [7.97, 8.09, 6.29], [1.6, 11.36, 5.93]], "O": [[1.82, 6.73, 0.69], [8.58, 0.3, 2.46], [4.7, 10.22, 10.68], [3.06, 2.65, 1.05], [0.49, 1.0, 5.12], [1.54, 5.94, 5.67], [9.13, 9.01, 2.14], [3.97, 7.13, 9.07], [5.09, 10.48, 5.63], [0.78, 4.67, 1.85], [8.91, 5.76, 9.3], [11.2, 10.04, 3.42], [6.46, 5.61, 2.19], [5.17, 7.98, 0.82], [6.79, 6.08, 11.07], [0.77, 11.19, 7.47], [8.37, 8.2, 10.94], [0.11, 3.75, 4.94], [2.02, 9.35, 10.16], [11.24, 8.2, 5.41], [9.4, 1.09, 6.9], [9.74, 4.16, 2.89], [0.82, 9.22, 1.12], [8.57, 9.07, 4.97], [8.81, 8.39, 7.8], [4.53, 0.45, 1.71], [1.75, 7.97, 3.48], [10.38, 6.9, 3.17], [4.27, 5.47, 11.02], [11.1, 1.96, 2.55], [10.74, 8.64, 9.94], [6.96, 3.59, 5.18], [4.39, 1.13, 4.3], [3.43, 9.52, 2.02], [3.69, 7.89, 5.61], [7.18, 10.06, 9.27], [10.44, 1.72, 9.73], [7.46, 2.98, 2.65], [2.14, 4.29, 10.72], [9.13, 2.18, 0.62], [9.15, 10.82, 11.26], [6.7, 11.11, 0.34], [3.93, 3.56, 9.22], [2.19, 0.25, 2.77], [1.66, 8.34, 7.35], [6.28, 8.12, 6.65], [1.98, 9.96, 4.96], [6.78, 5.07, 7.59], [2.05, 1.45, 9.95], [8.91, 3.63, 6.91], [9.87, 10.89, 8.72], [4.01, 5.31, 7.39], [9.23, 1.94, 4.34], [3.08, 0.7, 6.48], [1.65, 4.79, 8.11], [10.6, 6.74, 0.24], [1.63, 6.94, 9.61], [10.55, 5.62, 7.18], [0.24, 2.74, 7.42], [6.75, 1.01, 5.8], [3.86, 5.75, 2.06], [6.56, 9.71, 2.26], [4.85, 2.72, 6.5], [5.33, 0.47, 8.05], [4.77, 1.48, 10.56], [2.24, 2.68, 3.63], [4.77, 3.17, 2.84], [5.27, 5.32, 4.76], [8.91, 5.17, 0.8], [7.55, 1.28, 9.82], [4.03, 9.44, 7.93], [8.36, 6.44, 5.91]], "Ta": [[6.06, 0.03, 9.86], [3.09, 5.32, 9.15], [6.22, 4.1, 3.4], [1.67, 9.79, 2.76], [1.76, 7.75, 5.37], [0.48, 4.55, 6.64], [10.9, 1.11, 7.98], [5.41, 4.57, 6.45], [9.06, 9.43, 9.36], [10.14, 8.63, 3.97], [10.51, 5.5, 1.95], [4.99, 10.09, 1.13], [0.68, 7.97, 11.08], [8.26, 2.18, 5.8]], "Ti": [[9.27, 2.36, 2.42], [2.36, 5.09, 1.01], [8.65, 5.32, 7.36]], "W": [[4.94, 0.85, 6.32], [3.55, 1.62, 2.81], [8.14, 10.36, 1.49], [8.56, 6.39, 10.91], [3.26, 2.47, 10.6], [2.71, 8.44, 8.79], [5.22, 6.24, 0.94]]}}, "density": {"method": "The volume that VASP's r²SCAN+rVV10 gave after the learned potential's quench.", "known_error": "It was 4% from the measured density (root mean square) in 45 oxide glasses and dense films.", "g_per_cm3": 6.12}, "thermal_conductivity": {"method": "Calculated by the harmonic theory of Allen and Feldman, in r²SCAN+rVV10 without spin, by our plane-wave PAW DFT code. That relaxed the cell's atoms again at its volume, to 0.003 eV/Å, and found its force constants by perturbation theory, at 500 eV and Γ. They were interpolated to 4×4×4 wavevectors, with the long-ranged forces of the Born charges. A mode's diffusivity sums its couplings to the others by the heat flux, and we gave that sum's delta function a Gaussian's standard deviation of 1.1 meV, which is four spacings of the lower half of the modes. The modes have Bose–Einstein statistics, and the structure is frozen at every temperature. Anharmonicity, the long free paths of sound waves, any electrons' heat and a film's interfaces are left out.", "known_error": "It usually reads low, and it failed its check on films. For about 55 bulk oxide glasses at room temperature, it gave a median 0.8 of the measured value, and 0.65 to 1.1 for eight in ten. About a quarter of those were measured as diffusivities, which we multiplied by our own heat capacities. For 19 oxide and nitride films the median was 0.8 too, but that range was 0.5 to 1.6, and it predicted the changes between one laboratory's films no better than assuming none. In–Zn and In–Ga–Zn oxides read 0.45 to 0.75, and no oxide of Hf or Zr could be checked. Other temperatures are nearly unchecked, and the cold values can be much lower still, as Si₃N₄'s was at 100 K.", "cautions": ["Some of these results are doubtful; see the notes after them."], "at_300_k_w_per_m_k": 0.621, "along_x_y_and_z_at_300_k_w_per_m_k": [0.655, 0.59, 0.619], "by_temperature_w_per_m_k": {"100 K": 0.358, "150 K": 0.462, "200 K": 0.533, "250 K": 0.583, "300 K": 0.621, "400 K": 0.672, "500 K": 0.702, "600 K": 0.722}, "notes_on_the_results": {"cautions": ["In this cell, some interpolated modes away from Γ are imaginary, and are left out."]}}, "dielectric_response": {"method": "Perturbation theory in r²SCAN+rVV10 by our DFT code, on a shifted 2×2×2 mesh, with the ions' part from the harmonic modes at Γ. One soft mode can dominate that part in a cell.", "known_error": "These weren't themselves checked against measurements. In 356 oxide cells both constants were a median 2% above those of a method in VASP, whose static constant erred by about 25% against measured oxides. That one was 1.6 to 1.8 times too high for five of nine films with much La or Zr, and only 0.4 to 0.6 of the four highest measured constants, those of Nb₂O₅, SrTa₂O₆, LaLuO₃ and a bismuth borate.", "electronic_dielectric_constant": 3.99, "static_dielectric_constant": 17.2, "mean_born_charges_e": {"Ge": 4.01, "O": -2.33, "Ta": 6.3, "Ti": 5.39, "W": 6.17}}, "run_times": ["r²SCAN+rVV10 relaxation, perturbation theory with a field and Allen–Feldman sums in our DFT code (101 atoms): 615 s on 16 vCPUs (AMD EPYC)."]}